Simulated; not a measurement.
{"property": "how strain changes a hop's barrier", "host": "rutile GeO2", "formula": "GeO2", "defect": "an interstitial As", "symbol": "As_i", "method": "Plane-wave PAW DFT, in a supercell of 144 sites with one k-point away from Γ, Gaussian smearing of 0.01 eV and no symmetry, at 0 K and without vibrations, dispersion or spin–orbit coupling. The starts are the lowest form and the highest saddle of the lowest path for long-range travel that a search with elastic bands had found in r²SCAN, without strain and with an older build. r²SCAN relaxed the atoms to 0.005 eV/Å without strain, and to 0.01 at each strain of the series. The saddle, to twice those forces, came from a minimum-mode search that tested its curvature and order once but not its ends, and was mostly followed by relaxations across that mode and our own Newton steps along it. HSE06 and PBEsol each moved the atoms again, without strain. Each method has its own lattice and elastic constants, and its cutoff's middle is 570 eV in r²SCAN, 510 eV in HSE06 and 510 eV in PBEsol. Each relaxed cell was searched for lower electronic states. A strained one starts from the unstrained structure and magnetic order, so another form may come lower under strain. Dipoles come from the stress less the perfect supercell's, averaged over the defect's own symmetry. Charged formation energies have Kumagai and Oba's correction, with r²SCAN's static permittivity and its slope in the strain. Their dipoles take the band edge's own slope, in place of the program's estimated offset. A barrier is a plain difference of energies.", "known_error": "This kind missed its check against measurements. The main methods missed five measured migration volumes, all small, by 93% of their mean size on average. Only one was in a host with a gap, germanium, where r²SCAN has the right sign but over twice the size. No saddle's anisotropy was checked. A migration volume can depend on the supercell's size, mostly in oxides and Ge. In r²SCAN a larger supercell changed 13 of 77 migration volumes by over 10% and 0.5 Å³, with a median of 19% among those. Ten of them were among the 32 in oxides, and two among the five in Ge.", "definitions": "Strain and stress are positive in tension. The conventional cell's a lies along x and its b in the plane of x and y, and tensors are listed as xx, yy, zz, yz, xz and xy. The elastic dipole is minus the formation energy's slope in the strain, with the atoms' chemical potentials fixed. The relaxation volume is that energy's slope in the pressure, where 1 Å³ is 6.24 meV/GPa. It's the crystal's change of volume at a fixed number of sites. An atom's listed neighbours are only its nearest, and may leave out bonds that are over about a tenth longer. A charged defect's values depend on where its electrons go, and have the Fermi level tied to the valence band's top unless they name the conduction band. Where a strain splits either edge, dipoles and slopes take its mean. The barrier is the saddle's energy over the lowest form's, which needn't lie beside it, and leaves out the defect's formation. The migration dipole is the saddle's less the mean over the lowest form's orientations, and a positive migration volume means that pressure raises the barrier. Under biaxial strain the crystal is a film on the named plane with a free face, and under uniaxial stress a bar along the named direction with free sides, both by linear elasticity. Slopes are for the printed orientation under each equivalent plane or direction. The series takes at each sign the one that lowers the energy most, as if the defect could turn, and does so for the form and the saddle separately, so it gives the easiest copy of this hop, which needn't be enough for long-range travel. The barrier's slopes hold only while a strain splits the lowest form's orientations by less than kT.", "notes": ["Another saddle on the path lay within 0.15 eV of this one, and could become the highest under strain.", "This charge needn't be the stable one at a given Fermi level.", "The series changes the barrier by more than the margin at which the search met another path's top. No such rival was strained, so at the larger strains this needn't be the barrier to travel.", "Without strain, one such path runs only along one line, or any equivalent one, and the search found none as low that spreads further.", "At a biaxial strain of -2% in r²SCAN, the saddle may have changed its form, as an atom moved 0.38 Å."], "host_crystal": {"space_group": "P4_2/mnm", "a_b_c_Å": {"r²SCAN": [4.412, 4.412, 2.87], "HSE06": [4.408, 4.408, 2.861], "PBEsol": [4.428, 4.428, 2.884]}, "volume_per_atom_Å3": {"r²SCAN": 9.31, "HSE06": 9.27, "PBEsol": 9.42}, "bulk_modulus_GPa": {"r²SCAN": 241, "HSE06": 244, "PBEsol": 220}, "elastic_constants_in_r²SCAN_GPa": {"C11": 324, "C12": 181, "C13": 177, "C33": 581, "C44": 157, "C66": 259}, "band_gap_eV": {"r²SCAN": 2.5, "HSE06": 3.85, "PBEsol": 1.58}, "gap_under_pressure_meV_per_GPa": {"r²SCAN": 51.4, "HSE06": 52.8, "PBEsol": 51.4}}, "lowest_form": {"charge": 3, "net_spin_μB": 0, "structure_in_r²SCAN": {"point_group_within_0.1_Å": "m", "in_words": "One As lies between the sites, with 3 O at 1.74 to 1.79 Å, 1 O at 1.96 Å and 1 Ge at 2.30 Å. One Ge lies between the sites, with 4 O at 1.75 to 1.90 Å and 1 As at 2.30 Å. A site of Ge, which in the perfect crystal has 6 neighbours at a mean 1.89 Å, is empty, with 6 O at 2.06 to 2.14 Å from its middle. The host's other largest moves are O by 0.36 Å.", "nearest_atoms_Å": ["Ge -0.26 -1.15 0.00", "As 0.27 1.08 0.00", "O -1.41 1.57 0.00", "O 1.47 -1.40 0.00", "O -0.96 -0.86 -1.61", "O -0.96 -0.86 1.61", "O 0.92 1.06 -1.67", "O 0.92 1.06 1.67", "O -1.22 -2.79 0.00", "O 1.15 2.83 0.00"]}, "Bader_charges_and_volumes_in_r²SCAN": "As +1.99 e and 8.7 Å³; Ge +2.32 e and 6.9 Å³; the perfect host's Ge +2.61 e and 5.9 Å³; the perfect host's O -1.31 e and 11.0 Å³", "elastic_dipole_eV": {"r²SCAN": [36.3, 35.2, 40.3, 0.0, 0.0, -6.2], "HSE06": [36.5, 35.5, 40.7, 0.0, 0.0, -6.8], "PBEsol": [34.4, 32.3, 38.2, 0.0, 0.0, -5.5]}, "relaxation_volume_Å3": {"r²SCAN": 24.3, "HSE06": 24.1, "PBEsol": 24.8}, "relaxation_volume_with_the_Fermi_level_at_the_conduction_band_Å3": {"r²SCAN": 49.0, "HSE06": 49.5, "PBEsol": 49.5}}, "saddle": {"charge": 3, "net_spin_μB": 0, "structure_in_r²SCAN": {"point_group_within_0.1_Å": "1", "in_words": "One As lies between the sites, with 3 O at 1.83 to 1.90 Å and 1 O at 2.13 Å. The host's other largest moves are Ge by 0.82 Å, O by 0.38 Å, O by 0.35 Å and O by 0.33 Å.", "nearest_atoms_Å": ["As 0.00 0.00 0.00", "O 0.75 1.67 -0.03", "O 0.98 -0.81 -1.39", "O 1.27 -0.68 1.24", "O -1.36 -1.64 -0.02", "Ge 2.69 0.16 0.09"]}, "Bader_charges_and_volumes_in_r²SCAN": "As +1.76 e and 9.5 Å³", "elastic_dipole_eV": {"r²SCAN": [38.5, 49.0, 21.6, 2.8, 2.7, 5.6], "HSE06": [39.8, 50.0, 21.3, 3.0, 2.9, 6.2], "PBEsol": [32.9, 44.1, 21.2, 1.9, 1.9, 3.9]}, "relaxation_volume_Å3": {"r²SCAN": 26.8, "HSE06": 27.2, "PBEsol": 26.1}, "relaxation_volume_with_the_Fermi_level_at_the_conduction_band_Å3": {"r²SCAN": 51.5, "HSE06": 52.6, "PBEsol": 50.8}}, "hop": {"largest_moves_between_its_ends": "Ge by (-1.0, -0.2, 0.0) Å", "barrier_eV": {"r²SCAN": 1.91, "HSE06": 1.96, "PBEsol": 1.41}, "migration_dipole_eV": {"r²SCAN": [2.8, 13.3, -18.7, 2.8, 2.7, 5.6], "HSE06": [3.8, 14.0, -19.4, 3.0, 2.9, 6.2], "PBEsol": [-0.5, 10.8, -17.0, 1.9, 1.9, 3.9]}, "migration_volume_Å3": {"r²SCAN": 2.6, "HSE06": 3.1, "PBEsol": 1.4}, "slopes_of_the_barrier": {"meV_per_%_of_biaxial_strain": {"(0 0 1)": {"r²SCAN": -275, "HSE06": -296, "PBEsol": -209}}, "meV_per_%_of_strain_under_uniaxial_stress": {"[1 0 0]": {"r²SCAN": 4, "HSE06": -7, "PBEsol": 33}, "[0 1 0]": {"r²SCAN": -150, "HSE06": -155, "PBEsol": -136}}}, "classical_rates_with_an_assumed_prefactor_of_1e13_per_s": {"at_400_°C": {"log10_of_hops_per_s": {"r²SCAN": -1.3, "HSE06": -1.7, "PBEsol": 2.4}, "factor_at_1_GPa_of_pressure": {"r²SCAN": 0.76, "HSE06": 0.71, "PBEsol": 0.86}, "range_of_the_methods_in_decades": 4.1}}}, "agreement_of_the_methods": "Each of the defect's volumes and slopes has 3 methods. Of the 8 that aren't close to zero, they differ on the sign of 1 (the uniaxial slope for the barrier on [1 0 0]), and their range is a median 8% of the largest size.", "series_in_r²SCAN": {"hydrostatic_pressure": {"volume_change_%": [-1.5, 0.0, 1.5], "pressure_GPa": [3.79, 0.0, -3.44], "lowest_form": {"mean_distance_from_As_to_its_3_nearest_O_Å": [1.768, 1.773, 1.779]}, "saddle": {"mean_distance_from_As_to_its_3_nearest_O_Å": [1.869, 1.871, 1.877]}, "barrier_eV": [1.954, 1.91, 1.841]}, "biaxial_strain_on_(0 0 1)": {"strain_%": [-2.0, -1.0, 0.0, 1.0, 2.0], "stress_GPa": [-8.91, -4.21, 0.0, 3.72, 6.98], "volume_change_per_unit_strain": 1.39, "lowest_form": {"mean_distance_from_As_to_its_3_nearest_O_Å": [1.771, 1.772, 1.773, 1.775, 1.778]}, "saddle": {"mean_distance_from_As_to_its_3_nearest_O_Å": [1.993, 1.883, 1.871, 1.875, 1.881]}, "barrier_eV": [2.247, 2.122, 1.91, 1.605, 1.254]}, "uniaxial_stress_along_[1 0 0]_unless_another_is_named": {"strain_%": [-1.0, 0.0, 1.0], "stress_GPa": [-2.09, 0.0, 2.06], "volume_change_per_unit_strain": 0.37, "lowest_form": {"direction": ["[0 1 0]", null, "[1 0 0]"], "mean_distance_from_As_to_its_3_nearest_O_Å": [1.776, 1.773, 1.777]}, "saddle": {"direction": ["[1 0 0]", null, "[0 1 0]"], "mean_distance_from_As_to_its_3_nearest_O_Å": [1.876, 1.871, 1.877]}, "barrier_eV": [1.914, 1.91, 1.767]}}, "run_times": ["r²SCAN relaxation and search for lower states of the perfect supercell, in the DFT code (144 atoms): 155 s on 8 vCPUs (Intel Xeon).", "r²SCAN relaxation and search for lower states, in the DFT code (145 atoms): 191 s on 8 vCPUs (AMD EPYC).", "r²SCAN relaxations and searches for lower states under strain of the perfect supercell, in the DFT code, 4 runs (144 atoms): 183 to 333 s each on 8 vCPUs (AMD EPYC).", "r²SCAN relaxations and searches for lower states under strain, in the DFT code (145 atoms): 1,342 s on 8 vCPUs (AMD EPYC).", "r²SCAN saddle search and search for lower states, in the DFT code (145 atoms): 953 s on 8 vCPUs (AMD EPYC).", "r²SCAN saddle searches and searches for lower states under strain, in the DFT code (145 atoms): 3,393 s on 8 vCPUs (Intel Xeon).", "HSE06 relaxation and search for lower states of the perfect supercell, in the DFT code (144 atoms): 21 s on one H200.", "HSE06 relaxation and search for lower states, in the DFT code (145 atoms): 32 s on one H200.", "HSE06 saddle search and search for lower states, in the DFT code (145 atoms): 29 s on one H200.", "PBEsol relaxation and search for lower states of the perfect supercell, in the DFT code (144 atoms): 51 s on 8 vCPUs (AMD EPYC).", "PBEsol relaxation and search for lower states, in the DFT code (145 atoms): 72 s on 8 vCPUs (AMD EPYC).", "PBEsol saddle search and search for lower states, in the DFT code (145 atoms): 356 s on 8 vCPUs (AMD EPYC)."]}